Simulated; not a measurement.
{"formula": "La2CuTiO6", "space_group": "P2_1/c", "property": "refractive index and optical absorption", "method": {"name": "r²SCAN by independent particles, moved to HSE06's gap, without excitons, local fields, phonons or spin–orbit coupling", "program": "dft", "known_error": "We have no test on magnets, and in our tests on 54 other crystals with direct gaps over 1.2 eV, it missed the refractive index measured below the gap by 3% on average."}, "notes": ["The onsets share the error of HSE06's gap. In our tests on nine magnetic oxides of copper, HSE06's gap was always wider than the measured one, by 1.4 eV on average.", "The remaining notes are on the crystal's structure and ground state.", "r²SCAN can choose the wrong magnetic order, or give one to a crystal that really has none."], "caution": "Some of these results are doubtful; see the notes after them.", "structure": {"cell": {"a": 5.614, "b": 5.741, "c": 9.453, "beta": 126.06}, "sites": [["La", "4e", 0.257, 0.0464, 0.7497], ["Cu", "2a", 0, 0, 0], ["Ti", "2d", 0.5, 0, 0.5], ["O", "4e", 0.1703, 0.0212, 0.2482], ["O", "4e", 0.262, 0.6917, 0.0413], ["O", "4e", 0.3492, 0.2199, 0.0423]], "relaxed_in": "r²SCAN", "starting_structure": "a calculated one from the Materials Project"}, "values": {"refractive_index_at_long_wavelengths": 2.17, "electronic_permittivity": 4.7, "refractive_index_at_589_nm": 2.24, "refractive_index_at_589_nm_by_polarisation": {"at 55° from a": 2.21, "along b": 2.24, "at 19° from c": 2.25}, "birefringence_at_long_wavelengths": 0.035, "birefringence_at_589_nm": 0.039, "abbe_number": 20, "onset_of_direct_absorption_at_1_per_μm_eV": 3.34, "onset_above_band_gap_eV": 0.38, "onset_of_direct_absorption_at_10_per_μm_eV": 3.4, "direct_absorption_at_589_nm_per_μm": 0, "efficiency_of_an_ideal_solar_cell_0.5_μm_thick_by_direct_absorption_percent": 1.8}, "ground_state": {"method": "r²SCAN", "program": "dft", "energy_above_hull_meV_per_atom": 29, "magnetic_order": "antiferromagnetic"}, "notes_on_the_results": {"notes": ["Every transition is moved up by 2.48 eV, which makes the least direct gap 3.34 eV, as in HSE06. The band gap in HSE06 is 2.96 eV, and without phonons nothing is absorbed between the two.", "The transition across r²SCAN's least direct gap is weak: its Kane energy 2|p|²/m is 0.02 eV, as a mean over polarisations. That is summed over the 2 transitions within about 0.03 eV of the lowest. No transition at that point up to 3.0 eV higher has a mean Kane energy of 1 eV. But absorption is strong just above that gap, so the transition across the least direct gap doesn't describe the edge.", "Some polarisation reaches 1 per μm at 3.34 eV, and at 3.42 eV all of them do, a spread of 0.08 eV. The first polarisation lies along b and the last nearly perpendicular to the ab plane, 90° apart.", "Up to 10 eV, the mean ε₂, smoothed, has peaks of 2.4 at 3.5 eV, 1.6 at 4.4 eV, 1.8 at 5.2 eV and 5.3 at 7.6 eV.", "Sunlight (AM1.5G) offers 2.1 mA/cm² above the band gap of 2.96 eV, of which a film 500 nm thick on a mirror, with no reflection at its front, absorbs 0.7 by direct transitions. With only the radiative loss of a perfect absorber with that gap, a film's efficiency would be 1.8%. With so indirect a gap a real film also absorbs with a phonon's help, as silicon does, and could be far more efficient. That is as uncertain as the absorption near the edge.", "The shift exceeds the gap that it corrects, so the strength of the absorption near the edge is uncertain. Where that absorption is strong, the index is uncertain too, even at long wavelengths. In a magnet one shift for all transitions is crude, and those within an ion's own shell, which colour many such crystals, are missing. r²SCAN misplaces the f levels of La, so the transitions from or to them are unreliable.", "The remaining notes are on the crystal's structure and ground state.", "In rougher runs, whose k-points may differ, another magnetic order has nearly the lowest one's energy, and a gap in r²SCAN that is about 0.3 eV wider.", "Without a U, the gap in r²SCAN of a compound with moments on an open d shell can be several times too narrow."]}, "run_times": {"this_property": ["HSE06 single point with band energies (40 atoms, 18 k-points, bands at 8 k-points, spin-polarised): 4.5 min on 32 vCPUs (AMD EPYC).", "r²SCAN single point with independent-particle optics, 2 runs (40 atoms, 80 k-points, spin-polarised): 2.1 min (1 k-point for the optics, 166 empty bands) and 1.7 h (226 empty bands) on 16 vCPUs (AMD EPYC).", "Together these used 30 vCPU-hours."]}}